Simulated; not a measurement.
{"formula": "NH4FeBr3", "space_group": "P1", "property": "magnetic ground state among collinear orders", "method": {"name": "r²SCAN+U+rVV10 (U = 2.5 eV on Fe)", "program": "dft", "known_error": "On oxides and halides with a U in our tests, it told rightly whether a magnet has a net moment or is an antiferromagnet in 158 of 184, missed measured ordered moments by 0.3 μB on average, and gave an order to 10 of 11 that really have none. Its competing phases and elements may have used one too. Put on one zero, their energies agreed within 0.13 meV per atom in nine of ten, but about one magnetic run in fifty ended in another state."}, "notes": ["The moments are spins alone, and a site's is that within a sphere whose radius is about 0.4 of its atom's shortest bond.", "A label such as Fe1 counts that element's sites, in the structure's order.", "In our tests on five chlorides and bromides, the gap in r²SCAN with a U was up to 1.5 eV too narrow.", "With a U, an order of the d orbitals can distort a crystal far more than it really does."], "caution": "Some of these results are doubtful; see the notes after them.", "values": {"magnetic_order": "antiferromagnetic", "kind_of_order_is_decided_in_this_method": true, "net_moment_μB_per_formula_unit": 0.0, "site_moments_μB": {"Fe1": [3.61, -3.61], "Fe2": [3.61, -3.61]}, "list_of_orders": [{"order": "the ground state's order (spins opposed in all of the Fe1–Fe2 pairs at 3.18 Å, none of the Fe1–Fe1 pairs at 7.27 Å and all at 7.37 Å)", "energy_meV_per_magnetic_atom": -4.7}, {"order": "spins opposed in all of the Fe1–Fe2 pairs at 3.18 Å, all of the Fe1–Fe1 pairs at 7.27 Å and none at 7.37 Å", "energy_meV_per_magnetic_atom": -4.3}, {"order": "spins opposed in all of the Fe1–Fe2 pairs at 3.18 Å, all of the Fe1–Fe1 pairs at 7.27 Å and all at 7.37 Å", "energy_meV_per_magnetic_atom": -4.3}, {"order": "parallel spins", "energy_meV_per_magnetic_atom": 0}]}, "structure": {"cell": {"a": 6.373, "b": 7.269, "c": 7.359, "alpha": 60.9, "beta": 85.46, "gamma": 83.7}, "sites": [["N", "1a", 0, 0, 0], ["N", "1a", 0.4675, 0.6527, 0.7014], ["H", "1a", 0.0056, 0.1304, 0.8542], ["H", "1a", 0.1313, 0.9839, 0.0795], ["H", "1a", 0.3206, 0.6157, 0.7711], ["H", "1a", 0.4704, 0.6623, 0.5568], ["H", "1a", 0.4975, 0.796, 0.6871], ["H", "1a", 0.5767, 0.5361, 0.7935], ["H", "1a", 0.868, 0.0213, 0.0796], ["H", "1a", 0.9936, 0.8648, 0.9881], ["Fe", "1a", 0.2465, 0.326, 0.3556], ["Fe", "1a", 0.7477, 0.3227, 0.3572], ["Br", "1a", 0.0045, 0.5195, 0.0212], ["Br", "1a", 0.0393, 0.0006, 0.4798], ["Br", "1a", 0.4572, 0.6535, 0.226], ["Br", "1a", 0.4917, 0.1315, 0.684], ["Br", "1a", 0.5459, 0.185, 0.1629], ["Br", "1a", 0.9493, 0.4705, 0.5417]], "relaxed_in": "r²SCAN+U+rVV10 (U = 2.5 eV on Fe)", "starting_structure": "a calculated one from the Materials Project"}, "ground_state": {"method": "r²SCAN+U+rVV10", "program": "dft", "energy_above_hull_meV_per_atom": 5}, "notes_on_the_results": {"notes": ["By their coarse meshes of k-points, the list's energies can be several meV off.", "The crystal's relaxation began in space group P6_3 with 18 atoms in the primitive cell, and didn't keep that symmetry.", "Spins are opposed in all of the Fe1–Fe2 pairs at 3.19 Å.", "This is the lowest state found from 17 collinear starts. The list's distances and energies, per Fe, are from rougher runs with fewer k-points, on the structure relaxed from parallel spins. With the two compared states relaxed and with the full k-points, this state lies 4.7 meV per Fe below parallel spins. The list leaves out further states, from −4.1 up.", "The electrons with a U may settle in several states, and this is the lowest that a search found in this cell. The orbitals with a U have less symmetry than the starting structure, and the atoms were free to follow. A run that starts from free atoms' orbitals, with high parallel spins, ends instead in another insulating state. That lies 4 meV per atom above the lowest state that a search of the orbitals finds, with both on a starting guess that a learned potential had relaxed and DFT hadn't."]}}